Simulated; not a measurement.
{"formula": "CaCu5Ga7", "space_group": "Imm2", "property": "electric field gradients and quadrupole couplings", "method": {"name": "r²SCAN", "program": "dft", "known_error": "In our tests on 74 crystals, 83 quadrupole couplings of various elements lay typically 10% from the measured ones, and within 25% four times in five, though small ones can be far off."}, "notes": ["The gradients are for atoms at rest. Vzz is the tensor's principal value of largest size. A coupling is the size of eQVzz/h, for the isotope's tabulated quadrupole moment Q (Stone, IAEA, INDC(NDS)-0833, 2021). A site's number counts its element's sites in the structure's order."], "caution": "Some of these results are doubtful; see the notes after them.", "structure": {"cell": {"a": 5.156, "b": 8.723, "c": 8.571}, "sites": [["Ca", "2a", 0, 0, 0], ["Cu", "2b", 0, 0.5, 0.2705], ["Cu", "8e", 0.2474, 0.2512, 0.7493], ["Ga", "2a", 0, 0, 0.3527], ["Ga", "2a", 0, 0, 0.6546], ["Ga", "2b", 0, 0.5, 0.7322], ["Ga", "4d", 0, 0.2951, 0.4927], ["Ga", "4d", 0, 0.346, 0.0102]], "relaxed_in": "r²SCAN", "starting_structure": "a calculated one from the Alexandria database"}, "values": {"sites": {"Ca": {"Vzz_1e21_V_per_m2": -0.47, "asymmetry": 0.83, "isotope": "43Ca", "quadrupole_coupling_size_MHz": 0.468, "highest_NQR_line_MHz": 0.093}, "Cu1": {"Vzz_1e21_V_per_m2": 2.34, "asymmetry": 0.67, "Vzz_axis": "along c", "isotope": "63Cu", "quadrupole_coupling_size_MHz": 12.5, "highest_NQR_line_MHz": 6.67}, "Cu2": {"Vzz_1e21_V_per_m2": 1.5, "asymmetry": 0.81, "Vzz_axis": "at 40° to its shortest bond (to Ga)", "isotope": "63Cu", "quadrupole_coupling_size_MHz": 8.01, "highest_NQR_line_MHz": 4.42}, "Ga1": {"Vzz_1e21_V_per_m2": 6.06, "asymmetry": 0.84, "isotope": "69Ga", "quadrupole_coupling_size_MHz": 25.0, "highest_NQR_line_MHz": 13.9}, "Ga2": {"Vzz_1e21_V_per_m2": -4.63, "asymmetry": 0.64, "isotope": "69Ga", "quadrupole_coupling_size_MHz": 19.1, "highest_NQR_line_MHz": 10.2}, "Ga3": {"Vzz_1e21_V_per_m2": 4.56, "asymmetry": 0.12, "isotope": "69Ga", "quadrupole_coupling_size_MHz": 18.8, "highest_NQR_line_MHz": 9.44}, "Ga4": {"Vzz_1e21_V_per_m2": 6.33, "asymmetry": 0.49, "isotope": "69Ga", "quadrupole_coupling_size_MHz": 26.2, "highest_NQR_line_MHz": 13.6}, "Ga5": {"Vzz_1e21_V_per_m2": 5.56, "asymmetry": 0.3, "isotope": "69Ga", "quadrupole_coupling_size_MHz": 23.0, "highest_NQR_line_MHz": 11.7}}}, "ground_state": {"method": "r²SCAN", "program": "dft", "energy_above_hull_meV_per_atom": 19, "magnetic_order": "none"}, "notes_on_the_results": {"notes": ["By Löwdin's projections, Cu1's d orbitals hold 9.73 electrons, and dxy + dx²−y² − (dxz + dyz)/2 − dz² is +0.02, with z along the axis of Vzz; Cu2's d orbitals hold 9.71 electrons, and dxy + dx²−y² − (dxz + dyz)/2 − dz² is +0.02, with z along the axis of Vzz. These counts move charge from anions to cations, so they compare only between sites with like neighbours, and to about 0.03 electron. A positive imbalance makes Vzz more positive, but uneven p orbitals, which aren't counted, often outweigh it.", "At Ca, Ga1, Ga2, Ga3, Ga4 and Ga5, a coarser mesh of k-points may change the gradient by up to a quarter, or by 0.04 × 10²¹ V/m² where it is small.", "Where the asymmetry is near 1, Vzz's sign and axis say little."]}, "run_times": {"this_property": ["r²SCAN single point with electric field gradients, 2 runs (13 atoms): 25 s (500 k-points) and 40 s (1,215 k-points) on 16 vCPUs (AMD EPYC).", "r²SCAN single point (13 atoms, 500 k-points): 34 s on 16 vCPUs (AMD EPYC).", "Together these used 26 vCPU-minutes."]}}